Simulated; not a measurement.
{"formula": "Ba5CaTe6", "space_group": "C2/m", "property": "spin–orbit splittings at the band edges", "method": {"name": "r²SCAN with spin–orbit coupling", "program": "dft", "known_error": "In our tests on 11 semiconductors with no atom heavier than tellurium, r²SCAN's split-off energies were typically 5% under the measured ones (in Carrier and Wei, arXiv:cond-mat/0403409), while its gaps are usually too narrow, and its spin splittings have had only one test against measurement (Sakano et al., arXiv:1205.3005)."}, "notes": ["The bands, and so the gap, were made self-consistent with spin–orbit coupling, with no atom moved.", "The crystal has an inversion, which with time reversal keeps every level twofold, so no band's spins are split.", "Coordinates of k are in the reciprocal axes of the conventional cell.", "The remaining notes are on the crystal's structure and ground state.", "The gap in r²SCAN+rVV10 is typically 20 to 30% too narrow, by our tests.", "With spin–orbit coupling a gap in r²SCAN+rVV10 is usually too narrow, so it needn't be nearer the real one than the gap without."], "values": {"r²SCAN_gap_without_the_coupling_eV": 1.93, "r²SCAN_gap_with_the_coupling_eV": 1.67, "valence_top_at": "Γ", "conduction_bottom_at": "zone-boundary point k = (0.5, 0.5, −0.5)", "valence_spin_splitting_meV": 0, "valence_spin_splitting_coefficient_α_eV_Å": 0, "conduction_spin_splitting_meV": 0, "conduction_spin_splitting_coefficient_α_eV_Å": 0}, "structure": {"cell": {"a": 8.469, "b": 14.666, "c": 8.464, "beta": 109.54}, "sites": [["Ba", "2a", 0, 0, 0], ["Ba", "4g", 0, 0.3306, 0], ["Ba", "4h", 0, 0.1658, 0.5], ["Ca", "2d", 0, 0.5, 0.5], ["Te", "4i", 0.2625, 0, 0.7427], ["Te", "8j", 0.2396, 0.3404, 0.7407]], "relaxed_in": "r²SCAN+rVV10", "starting_structure": "a calculated one from the Alexandria database"}, "ground_state": {"method": "r²SCAN+rVV10", "program": "dft", "energy_above_hull_meV_per_atom": 24, "magnetic_order": "none"}, "notes_on_the_results": {"notes": ["Without the coupling, the valence edge at Γ has three levels within 9.4 meV. With it, the second pair of levels there lies 5.0 meV lower than the first, and the third 835 meV lower. The closest fit to one threefold level has a split-off energy of 832 meV. That doesn't count as a value, since without the coupling another level lies 820 meV lower, and the coupling here may be strong enough to mingle the two.", "Without the coupling, the conduction edge isn't a threefold level that lies clear of the other bands, so it gets no split-off energy."]}, "run_times": {"this_property": ["r²SCAN single point (12 atoms, 3×3×3 k-mesh): 15 s on 4 vCPUs (AMD EPYC).", "r²SCAN single point (12 atoms, 100 k-points): 11 s on 16 vCPUs (AMD EPYC).", "r²SCAN single point with band energies, 3 runs (12 atoms, 3×3×3 k-mesh): from 14 s (bands at 75 k-points) to 17 s (bands at 51 k-points) on 16 vCPUs (AMD EPYC), summing to 45 s.", "r²SCAN+SOC single point with band energies (12 atoms, 3×3×3 k-mesh, with a search for the band edges over many further k-points): 27 s on 16 vCPUs (AMD EPYC).", "Together these used 23 vCPU-minutes."]}}